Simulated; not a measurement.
{"formula": "MgZnIn2F6", "space_group": "Fm-3m", "property": "relaxed structure and formation energy", "method": {"name": "r²SCAN", "program": "dft", "known_error": "On oxides and halides in our tests, it missed measured formation enthalpies by 0.07 eV per atom and volumes by 1% on average. Its competing phases and elements may have used any of our builds. Put on one zero, their energies agreed within 0.13 meV per atom in nine of ten, but about one magnetic run in fifty ended in another state."}, "notes": ["A learned potential took the relaxation's first steps, and DFT finished it. No distortion of lower symmetry was looked for, except any that an order of spins or orbitals brings, so the crystal may be unstable against one.", "The hull is built from a list of measured and predicted phases of these elements, in the same method. Most of those were relaxed by a learned potential and then loosely by DFT, which in a few left the potential's cell as it was.", "Our list of phases has no other structure of this formula, so none was compared.", "The gap of a halide in r²SCAN is typically 25 to 35% too narrow, by our tests."], "values": {"formation_energy_eV_per_atom": -2.594, "energy_above_hull_meV_per_atom": 83, "cohesive_energy_eV_per_atom": 3.92, "band_gap_eV": 3.03, "gap_is_direct": true, "least_direct_gap_eV": 3.03, "density_g_per_cm3": 5.24, "volume_Å3_per_atom": 13.72, "magnetic_order": "none", "dimensions_of_bonding": 3, "is_polar": false, "nearest_neighbours_Å": {"Mg–F": 2.03, "Zn–F": 2.07, "In–F": 2.89}, "neighbours": {"Mg": "6 F at 2.03 Å [MgF₆ octahedron]", "Zn": "6 F at 2.07 Å [ZnF₆ octahedron]", "In": "12 F at 2.89 Å [InF₁₂ cuboctahedron]", "F": "1 Mg at 2.03 Å, 1 Zn at 2.07 Å and 4 In at 2.89 Å"}, "shortest_distances_of_other_pairs_Å": {"Mg–In": 3.55, "Zn–In": 3.55}, "lowest_mixture_of_other_formulas": [{"formula": "InF2", "space_group": "C2/c", "share_of_atoms": 0.3, "formation_energy_eV_per_atom": -2.498, "structure_is_from": "Alexandria"}, {"formula": "MgF2", "space_group": "P4_2/mnm", "share_of_atoms": 0.3, "formation_energy_eV_per_atom": -3.835, "structure_is_from": "the Materials Project"}, {"formula": "ZnF2", "space_group": "P4_2/mnm", "share_of_atoms": 0.3, "formation_energy_eV_per_atom": -2.591, "structure_is_from": "the Materials Project"}, {"formula": "In", "share_of_atoms": 0.1}], "energy_above_that_mixture_meV_per_atom": 83}, "structure": {"cell": {"a": 8.188}, "sites": [["Mg", "4a", 0, 0, 0], ["Zn", "4b", 0.5, 0.5, 0.5], ["In", "8c", 0.25, 0.25, 0.25], ["F", "24e", 0.2475, 0, 0]], "relaxed_in": "r²SCAN", "before_relaxation": {"source": "a calculated one from the Alexandria database", "space_group": "Fm-3m", "cell": {"a": 8.32}, "sites": [["Mg", "4a", 0, 0, 0], ["Zn", "4b", 0.5, 0.5, 0.5], ["In", "8c", 0.25, 0.25, 0.25], ["F", "24e", 0.247, 0, 0]]}}, "notes_on_the_results": {"notes": ["Through its 6 F, Mg shares faces with 8 In, and corners with 6 Zn. Through its 6 F, Zn shares faces with 8 In, and corners with 6 Mg. Through its 12 F, In shares faces with 4 Mg, 4 Zn and 6 In, and corners with 12 In.", "The formation energy is relative to hcp Mg, hcp Zn, tetragonal In and F₂ molecules.", "No moments survive from a start with parallel spins.", "The band gap is direct, at X."]}, "run_times": {"relaxation_and_ground_state": ["The learned potential PET-MAD, first guess at the structure, which DFT may not use (10 atoms): 13 s on 4 vCPUs (Intel Xeon).", "r²SCAN single point (10 atoms, 4×4×4 k-mesh, spin-polarised): 6 s on 4 vCPUs (AMD EPYC).", "r²SCAN relaxation, 2 runs (10 atoms): 8 s (4×4×4 k-mesh, 6 steps) and 8 s (7×7×7 k-mesh, 2 steps) on 4 vCPUs (AMD EPYC).", "r²SCAN single point with band energies, 3 runs (10 atoms, 4×4×4 k-mesh): from 5 s (bands at 12 k-points) to 7 s (bands at 33 k-points) on 4 vCPUs (AMD EPYC), summing to 18 s.", "Together these used 3.5 vCPU-minutes."]}}